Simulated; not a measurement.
{"formula": "RhGa3", "space_group": "P4_2/mnm", "property": "surface energy and work function", "of": {"face": "(0 0 1)", "terminations": ["1.5 Ga (out of 2 Ga), with RhGa at 1.65 Å beneath it as cut", "0.5 Ga (out of 2 Ga), with RhGa at 1.65 Å beneath it as cut"]}, "method": {"name": "r²SCAN on a slab", "program": "dft", "known_error": "In our r²SCAN tests, work functions were 0.2 eV too low on average and up to 0.7 (37 faces of 16 crystals), and five elements' mean surface energies within 21% of measurement; compounds' are untested."}, "notes": ["The surface stress is rough: in our test on one face of a metal, it went from 0.8 to 1.9 N/m with the mesh and the thickness.", "The cut shares one plane's atoms unevenly between the two sides, and a face that ends in a whole plane can have very different values.", "The cut breaks 21.4 Ga–Ga (2.62 to 2.99 Å) and 11.9 Rh–Ga (2.44 to 2.57 Å) bonds per nm², for the two new faces together.", "The slab's two sides differ, so its energy and stress are their means, and any pair of numbers is in the order of the terminations.", "The slab is bare and stoichiometric. A learned potential (PET-OMat) chose its cut and starting positions, from which r²SCAN relaxed it, with its middle held. A reconstruction may have been missed, and no other thickness was tried."], "caution": "Some of these results are doubtful; see the notes after them.", "structure": {"cell": {"a": 6.482, "c": 6.58}, "sites": [["Rh", "4f", 0.1597, 0.1597, 0], ["Ga", "4c", 0, 0.5, 0], ["Ga", "8j", 0.357, 0.357, 0.2489]], "relaxed_in": "r²SCAN", "starting_structure": "a calculated one from the Materials Project", "slab": {"atoms": 32, "thickness_A": 13.2, "surface_cell": {"a": 6.48, "b": 6.48, "gamma": 90.0}}}, "values": {"mean_surface_energy_J_per_m2": 1.01, "work_function_eV": [4.27, 4.1], "mean_tensile_surface_stress_averaged_over_directions_N_per_m": 1.0, "outer_atoms_move_out_from_slab_middle_A": [{"Ga": {"least": -0.94, "greatest": -0.25}}, {"Ga": 0.14}]}, "ground_state": {"method": "r²SCAN", "program": "dft", "energy_above_hull_meV_per_atom": 16, "magnetic_order": "none"}, "notes_on_the_results": {"notes": ["Relaxing moves Ga atoms by up to 1.3 Å, so the values are of a face that has rearranged, and may no longer end as it was cut.", "The remaining notes are on the crystal's structure and ground state.", "Another structure of this formula, in space group Cmcm, lies 16 meV per atom below the crystal."]}, "run_times": {"this_property": ["The learned potential PET-OMat, first guess at the structure, which DFT may not use (16 atoms): 10 s on 4 vCPUs (AMD EPYC).", "The learned potential PET-OMat, screening and relaxations of candidate slabs, 3 runs (at most 112 atoms): from 92 s (1 face) to 9.7 min (13 faces) on 16 vCPUs, summing to 13 min.", "r²SCAN relaxation in a fixed cell, 4 runs (cell with vacuum): from 40 s (32 atoms, 36 k-points, 7 steps) to 3.8 min (64 atoms, 18 k-points, 8 steps) on 16 vCPUs, summing to 7.7 min.", "r²SCAN relaxation in a fixed cell (48 atoms, 16 k-points, cell with vacuum, 7 steps): 6 s on one H100 GPU.", "r²SCAN single point, 5 runs: from 55 s (16 atoms, 810 k-points) to 4.3 min (48 atoms, 36 k-points, cell with vacuum) on 4 vCPUs, summing to 13 min.", "r²SCAN single point, 4 runs: from 28 s (16 atoms, 810 k-points) to 83 s (64 atoms, 45 k-points, cell with vacuum) on 16 vCPUs, summing to 4.2 min.", "Together these used 7.5 vCPU-hours and 6 s of an H100.", "These runs were for 5 cuts of its faces together."]}}